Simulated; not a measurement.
{"formula": "Sb8Se3S9", "space_group": "P-1", "property": "dielectric response", "method": {"name": "r²SCAN perturbation theory for the field, and r²SCAN+rVV10 finite displacements for the vibrations, at 0 K", "program": "dft", "known_error": "In our tests against measurements, in r²SCAN, electronic permittivities of main-group and closed-shell compounds were typically 4% too high (65 crystals), and static ones over 40 were from 6 to 130% too high, the largest worst (8, mostly measured at room temperature)."}, "notes": ["In our tests on crystals that have gaps under 1.5 eV and no Pb or Bi, the electronic permittivity was up to 40% off.", "The indices and the reflectance, at normal incidence, hold well below the gap and above the vibrations, and the polarisability is by Clausius and Mossotti's relation. A single permittivity is a mean over directions, and the single index and the reflectance follow from the mean electronic permittivity. The principal indices are listed lowest first, and the birefringence is their spread.", "Tensors have x along a and y in the plane of a and b, and a Born tensor is that of the atom at its site's listed position, with a row for each direction of the field. An element's sites are numbered in the structure's order.", "The listed frequencies are harmonic, at Γ and transverse, with each degenerate set given once. Stability away from Γ wasn't calculated.", "The values leave out spin–orbit coupling.", "The remaining notes are on the crystal's structure and ground state.", "The gap in r²SCAN+rVV10 is typically 20 to 30% too narrow, by our tests."], "caution": "Some of these results are doubtful; see the notes after them.", "structure": {"cell": {"a": 7.746, "b": 11.295, "c": 12.222, "alpha": 90.31, "beta": 108.35, "gamma": 90}, "sites": [["Sb", "2i", 0.0511, 0.4671, 0.3536], ["Sb", "2i", 0.113, 0.3342, 0.9701], ["Sb", "2i", 0.1396, 0.8228, 0.5312], ["Sb", "2i", 0.2049, 0.96, 0.1508], ["Sb", "2i", 0.3083, 0.0334, 0.8532], ["Sb", "2i", 0.3606, 0.168, 0.473], ["Sb", "2i", 0.3928, 0.6721, 0.0293], ["Sb", "2i", 0.4448, 0.5336, 0.6462], ["Se", "2i", 0.0186, 0.1958, 0.7832], ["Se", "2i", 0.0961, 0.8691, 0.944], ["Se", "2i", 0.2711, 0.3048, 0.2863], ["S", "2i", 0.0633, 0.0613, 0.3783], ["S", "2i", 0.1461, 0.3757, 0.5458], ["S", "2i", 0.187, 0.5591, 0.1204], ["S", "2i", 0.2284, 0.6893, 0.7044], ["S", "2i", 0.3143, 0.4431, 0.8739], ["S", "2i", 0.3492, 0.6203, 0.4515], ["S", "2i", 0.3983, 0.1231, 0.0468], ["S", "2i", 0.4345, 0.9414, 0.6212], ["S", "2i", 0.4776, 0.8063, 0.2051]], "relaxed_in": "r²SCAN+rVV10", "starting_structure": "an ordered model of a disordered alloy, made by putting other elements into a structure from the Materials Project or the Crystallography Open Database and relaxing it with the learned potential PET-OMat"}, "values": {"static_permittivity": 66.8, "electronic_permittivity": 12.0, "ionic_permittivity": 54.8, "refractive_index": 3.47, "principal_refractive_indices": [2.892, 3.639, 3.808], "birefringence": 0.916, "reflectance_below_the_gap": 0.305, "electronic_polarisability_Å3_per_formula_unit": 95.3, "static_permittivity_tensor": [[101, 0.9, -0.3], [0.9, 87.7, -0.1], [-0.3, -0.1, 11.6]], "electronic_permittivity_tensor": [[14.5, 0, 0.01], [0, 13.2, -0.03], [0.01, -0.03, 8.36]], "born_charges_e": [{"site": "Sb1", "mean": 4.45, "tensor": [[6.6, -0.04, -0.14], [-0.13, 4.0, 0.64], [-0.02, 0.32, 2.75]]}, {"site": "Sb2", "mean": 4.61, "tensor": [[5.38, 0.31, -0.35], [0.11, 6.37, 1.7], [-0.17, 0.23, 2.09]]}, {"site": "Sb3", "mean": 4.55, "tensor": [[5.38, 0.18, 0.02], [0.25, 6.21, -1.08], [-0.05, 0.27, 2.08]]}, {"site": "Sb4", "mean": 4.4, "tensor": [[6.64, -0.32, -0.23], [-0.18, 4.09, -0.59], [0.05, -0.28, 2.47]]}, {"site": "Sb5", "mean": 4.48, "tensor": [[6.76, 0.31, 0.25], [0.14, 4.09, -0.82], [-0.05, -0.48, 2.57]]}, {"site": "Sb6", "mean": 4.37, "tensor": [[5.1, -0.18, -0.02], [-0.24, 6.1, -1.87], [0.04, -0.36, 1.92]]}, {"site": "Sb7", "mean": 4.73, "tensor": [[5.6, -0.31, 0.35], [-0.09, 6.77, 1.37], [0.17, -0.12, 1.83]]}, {"site": "Sb8", "mean": 4.49, "tensor": [[6.8, 0.05, 0.1], [0.16, 3.91, 0.66], [0, 0.34, 2.78]]}, {"site": "Se1", "mean": -2.55, "tensor": [[-3.4, 0.03, 0.01], [0, -2.89, -1.04], [-0.01, -0.07, -1.36]]}, {"site": "Se2", "mean": -2.94, "tensor": [[-3.65, 0.05, 0.03], [0.03, -3.51, 1.13], [0.05, 0.92, -1.67]]}, {"site": "Se3", "mean": -2.55, "tensor": [[-3.39, -0.02, 0.02], [0.04, -2.95, 1.04], [-0.02, 0.02, -1.31]]}, {"site": "S1", "mean": -3.05, "tensor": [[-4.47, 0.07, 0.05], [0.21, -3.35, -0.26], [0.12, -0.35, -1.33]]}, {"site": "S2", "mean": -3.19, "tensor": [[-3.91, -0.1, -0.03], [-0.03, -3.62, -0.97], [-0.05, -0.85, -2.05]]}, {"site": "S3", "mean": -3.22, "tensor": [[-4.51, -0.08, 0.04], [-0.11, -3.91, 0.04], [-0.01, 0.11, -1.23]]}, {"site": "S4", "mean": -2.77, "tensor": [[-3.72, 0.06, -0.02], [-0.05, -3.2, 1.06], [0.01, 0.04, -1.4]]}, {"site": "S5", "mean": -3.46, "tensor": [[-5.03, 0.09, -0.04], [0.08, -3.92, 0.34], [0.02, 0.47, -1.44]]}, {"site": "S6", "mean": -3.08, "tensor": [[-3.89, 0.07, 0.05], [0.02, -3.25, -0.9], [0.04, -0.78, -2.09]]}, {"site": "S7", "mean": -3.11, "tensor": [[-3.81, -0.07, -0.06], [-0.03, -3.56, 1.05], [-0.04, 0.75, -1.97]]}, {"site": "S8", "mean": -3.25, "tensor": [[-4.56, -0.07, -0.04], [-0.22, -3.85, -0.19], [-0.11, -0.22, -1.33]]}, {"site": "S9", "mean": -2.92, "tensor": [[-3.93, -0.02, 0.01], [0.03, -3.52, -1.33], [0.01, 0.04, -1.31]]}], "infrared_active_frequencies_cm-1": [22, 32, 34, 36, 42, 52, 53, 57, 58, 63, 64, 68, 73, 75, 77, 78, 83, 91, 95, 97, 107, 116, 118, 122, 124, 127, 130, 140, 152, 155, 168, 169, 171, 173, 182, 185, 193, 204, 205, 208, 215, 216, 219, 221, 232, 238, 246, 249, 255, 257, 277, 287, 304, 308, 313, 320, 332], "permittivity_that_each_adds": [0.17, 0.24, 2.79, 0.09, 7.24, 6.33, 0.84, 0.13, 0.96, 0.17, 0.04, 1.78, 1.93, 1.19, 1.44, 5.66, 0.74, 0.81, 9.54, 2.83, 2.25, 0.21, 1.0, 1.99, 0.05, 0.04, 0.23, 0.06, 0.08, 0.03, 0.35, 0.1, 0.19, 0.21, 0.27, 0.21, 0.06, 0.09, 0.44, 0.33, 0.15, 0.08, 0.1, 0.38, 0.26, 0.18, 0.02, 0.03, 0.04, 0.01, 0.22, 0.04, 0.01, 0.02, 0.0, 0.1, 0.03], "other_optical_frequencies_cm-1": [31, 36, 43, 45, 46, 47, 58, 59, 60, 62, 71, 72, 74, 75, 82, 86, 92, 96, 98, 108, 112, 116, 117, 121, 124, 127, 130, 134, 146, 150, 154, 155, 157, 165, 173, 178, 180, 188, 190, 198, 205, 208, 212, 218, 219, 224, 230, 239, 241, 248, 250, 255, 259, 285, 289, 294, 303, 313, 314, 315], "highest_polar_longitudinal_frequency_cm-1": 336}, "ground_state": {"method": "r²SCAN+rVV10", "program": "dft", "energy_above_hull_meV_per_atom": 4, "magnetic_order": "none"}, "notes_on_the_results": {"notes": ["The least direct gap is only 1.43 eV in r²SCAN, whose gaps are usually too narrow, so the electronic permittivity and the figures that follow from it may be too large. In our tests r²SCAN's ε∞ was 7% above measurement in GaAs, but 29% in Cu₂O, whose band edge has d states.", "Of the 54.8 that the ions add to the mean permittivity, 9.54 comes from the vibration at 95 cm⁻¹ (kinetic energy 42% Se, 36% Sb and 22% S), 7.24 from that at 42 cm⁻¹ (66% Sb, 18% Se and 17% S) and 6.33 from that at 52 cm⁻¹ (91% Sb). The lowest vibration that adds 0.1 or more is at 22 cm⁻¹ (76% Sb, 12% S and 12% Se), and adds 0.17. The polar vibrations' mean frequency, weighted by what each adds and taken over inverse squares, is 62 cm⁻¹.", "The lowest optical vibration's kinetic energy is 76% Sb, 12% S and 12% Se, and the highest one's 78% S and 21% Sb.", "The structure's symmetry forbids piezoelectricity."]}, "run_times": {"this_property": ["r²SCAN+rVV10 finite-difference Γ-point phonons with their ground state, 2 runs (40 atoms): 43 min (24 k-points) and 2.3 h (90 k-points) on 16 vCPUs (AMD EPYC).", "r²SCAN DFPT permittivity and Born charges with their ground state (40 atoms, 24 k-points, further k-points of its own for the field's response): 9.4 min on 16 vCPUs (AMD EPYC).", "Together these used 52 vCPU-hours."]}}